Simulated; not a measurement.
{"formula": "TeCl4", "space_group": "C2/c", "property": "relaxed structure and ground state", "method": {"name": "B3LYP", "program": "dft", "in_general": "The crystal is relaxed with density functional theory in a plane-wave PAW code, using B3LYP, a hybrid functional that was fitted to molecules, with a fifth of exact exchange, with spin. DFT starts from a learned potential's guess (PET-MAD or PET-OMat) where that lies near the starting structure, and from the starting structure too where the guess goes far. A few collinear magnetic orders are tried wherever a moment survives, and the relaxation keeps the starting symmetry unless such an order lowers it. All this is at 0 K, for perfectly ordered crystals, without zero-point energy, spin–orbit coupling, a Hubbard U or long-range dispersion forces. Here r²SCAN relaxes each crystal first and searches its magnetic orders. B3LYP then relaxes it again on a coarser k-mesh, and its energy is corrected to the usual mesh by the change that r²SCAN shows between the two. In HSE06, where we tested it, that leaves an error of about 2 meV per atom in an insulator, and up to 20 in a metal. Where both functionals give a crystal no moments and a gap of over 0.15 eV, and r²SCAN shows that the coarser mesh displaces its structure, that is corrected in the same way."}, "caution": "Some of these results are doubtful; see the notes after them.", "values": {"volume_Å3_per_atom": 103.46, "density_g_per_cm3": 0.86, "formation_energy_eV_per_atom": -0.606, "band_gap_eV": 4.63, "least_direct_gap_eV": 4.63, "magnetic_order": "none"}, "structure": {"cell": {"a": 25.745, "b": 15.36, "c": 23.532, "beta": 117.19}, "sites": [["Te", "8f", -0.0005, 0.2626, 0.345], ["Te", "8f", 0.0978, 0.5315, 0.7994], ["Cl", "8f", -0.0004, 0.5438, 0.8336], ["Cl", "8f", -0.0004, 0.1093, 0.3391], ["Cl", "8f", 0.0766, 0.269, 0.1257], ["Cl", "8f", 0.0749, 0.2691, 0.4508], ["Cl", "8f", 0.0861, 0.2749, 0.2935], ["Cl", "8f", 0.0917, 0.3782, 0.7963], ["Cl", "8f", 0.1678, 0.538, 0.7611], ["Cl", "8f", 0.167, 0.538, 0.908]], "relaxed_in": "B3LYP", "starting_structure": "a measured one from the Crystallography Open Database", "before_relaxation": {"space_group": "C2/c", "cell": {"a": 17.076, "b": 10.404, "c": 15.252, "beta": 116.82}, "sites": [["Te", "8f", 0.0026, 0.233, 0.3911], ["Te", "8f", 0.1421, 0.4726, 0.819], ["Cl", "8f", 0.0004, 0.4872, 0.8784], ["Cl", "8f", 0.0009, 0.0115, 0.3774], ["Cl", "8f", 0.1064, 0.2408, 0.0585], ["Cl", "8f", 0.1166, 0.2384, 0.5472], ["Cl", "8f", 0.1334, 0.2482, 0.3156], ["Cl", "8f", 0.1339, 0.2503, 0.8107], ["Cl", "8f", 0.2426, 0.4855, 0.7566], ["Cl", "8f", 0.2451, 0.4745, 0.9826]]}}, "measured": ["The calculation began from the structure of COD 4344202 (Buss and Krebs, Inorganic Chemistry 10, 2795, 1971)."], "notes_on_the_results": {"notes": ["Relaxed TeCl₄: space group C2/c, 40 atoms in the primitive cell, 103.46 Å³ per atom, 0.86 g/cm³", "Neighbours: Te1 and Te2 have 6 Cl (3 at 2.36 and 3 at 2.99 Å) [TeCl₃ trigonal pyramid]. Cl1 and Cl5 have 3 Te at 2.99 Å. Cl2, Cl3, Cl4, Cl6, Cl7 and Cl8 have 1 Te at 2.36 Å.", "The strongest bonds, judged by their lengths, form separate Te₄Cl₁₆ groups, and the shortest contact between those is Cl–Cl at 6.90 Å.", "Formation energy: −0.606 eV per atom, from trigonal Te (space group P3_121) and Cl₂ molecules.", "Magnetism: no moments.", "r²SCAN had relaxed the crystal to 32.04 Å³ per atom.", "Band gap (B3LYP): 4.63 eV, direct, at the zone-boundary point k = (0.5, 0.5, −0.5). The valence bands are as high at Γ, to within 0.01 eV. On this structure r²SCAN's gap is 3.62 eV, and direct. Here k is in the reciprocal axes of the conventional cell."], "on_the_method": {"caveats": ["Its layers, chains or molecules are all but unbound in this functional, so its volume probably depends on where the relaxation stopped."]}}, "run_times": {"this_calculation": ["The learned potential PET-MAD, first guess at the structure, which DFT may not use (40 atoms): 17 s on 4 vCPUs (AMD EPYC).", "r²SCAN single point, 2 runs (40 atoms, 15 k-points): 15 s (spin-polarised) and 24 s on 16 vCPUs (AMD EPYC).", "r²SCAN single point (40 atoms, 2 k-points): 34 s on 4 vCPUs (AMD EPYC).", "r²SCAN relaxation, 2 runs (40 atoms): 17 s (45 k-points, 2 steps) and 34 s (15 k-points, 9 steps) on 16 vCPUs (AMD EPYC).", "B3LYP relaxation, 2 runs (40 atoms): 59 s (2 k-points, 2 steps) and 9.9 min (3 k-points, 17 steps) on 32 vCPUs (AMD EPYC).", "r²SCAN single point with band energies, 2 runs (40 atoms, 3 k-points): 78 s (bands at 28 k-points) and 97 s (bands at 35 k-points) on 16 vCPUs (AMD EPYC).", "B3LYP single point with band energies (40 atoms, 3 k-points, bands at 2 k-points): 97 s on 32 vCPUs (AMD EPYC).", "Together these used 7.9 vCPU-hours."]}}